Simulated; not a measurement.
{"formula": "NbPt12Sn3", "space_group": "P4/mmm", "property": "electric field gradients and quadrupole couplings", "method": {"name": "r²SCAN", "program": "dft", "known_error": "These runs use's own PAW data, which differ from the ground state's."}, "notes": ["The gradients are for atoms at rest. Vzz is the tensor's principal value of largest size. A coupling is the size of eQVzz/h, for the isotope's tabulated quadrupole moment Q (Stone, IAEA, INDC(NDS)-0833, 2021). A site's number counts its element's sites in the structure's order.", "Spin–orbit coupling is left out, which can move the gradients at and beside Pt and Sn. In our tests it moved some heavy elements' by next to nothing, and Bi's in Bi₂Se₃ by over half."], "caution": "Some of these results are doubtful; see the notes after them.", "structure": {"cell": {"a": 4.006, "c": 16.13}, "sites": [["Nb", "1a", 0, 0, 0], ["Pt", "1c", 0.5, 0.5, 0], ["Pt", "1d", 0.5, 0.5, 0.5], ["Pt", "2h", 0.5, 0.5, 0.2458], ["Pt", "4i", 0, 0.5, 0.1184], ["Pt", "4i", 0, 0.5, 0.374], ["Sn", "1b", 0, 0, 0.5], ["Sn", "2g", 0, 0, 0.2518]], "relaxed_in": "r²SCAN", "starting_structure": "a calculated one from the Alexandria database"}, "values": {"sites": {"Nb": {"Vzz_1e21_V_per_m2": 1.11, "asymmetry": 0.0, "isotope": "93Nb", "quadrupole_coupling_size_MHz": 8.57, "highest_NQR_line_MHz": 1.43}, "Pt1": {"Vzz_1e21_V_per_m2": -8.79, "asymmetry": 0.0, "Vzz_axis": "along c"}, "Pt2": {"Vzz_1e21_V_per_m2": -16.8, "asymmetry": 0.0, "Vzz_axis": "along c"}, "Pt3": {"Vzz_1e21_V_per_m2": -16.5, "asymmetry": 0.0, "Vzz_axis": "along c"}, "Pt4": {"Vzz_1e21_V_per_m2": -14.7, "asymmetry": 0.3, "Vzz_axis": "at right angles to c"}, "Pt5": {"Vzz_1e21_V_per_m2": -16.9, "asymmetry": 0.17, "Vzz_axis": "at right angles to c"}, "Sn1": {"Vzz_1e21_V_per_m2": null}, "Sn2": {"Vzz_1e21_V_per_m2": 1.93, "asymmetry": 0.0}}}, "ground_state": {"method": "r²SCAN", "program": "dft", "energy_above_hull_meV_per_atom": 13, "magnetic_order": "none"}, "notes_on_the_results": {"notes": ["In 10²¹ V/m², Vzz comes out as +0.34 (asymmetry 0.00) at Sn1. That isn't given as a value, since it changes much with the k-points.", "By Löwdin's projections in the DFT code, Pt2's d orbitals hold 9.09 electrons, and dxy + dx²−y² − (dxz + dyz)/2 − dz² is −0.01, with z along the axis of Vzz; Pt3's d orbitals hold 9.09 electrons, and dxy + dx²−y² − (dxz + dyz)/2 − dz² is −0.01, with z along the axis of Vzz; Pt5's d orbitals hold 9.09 electrons, and dxy + dx²−y² − (dxz + dyz)/2 − dz² is −0.01, with z along the axis of Vzz. These counts move charge from anions to cations, so they compare only between sites with like neighbours, and to about 0.03 electron. A positive imbalance makes Vzz more positive, but uneven p orbitals, which aren't counted, often outweigh it.", "The gradient at Pt1, Pt2, Pt3, Pt4 and Pt5 is what is left of large parts that cancel.", "At Nb and Sn2, a coarser mesh of k-points may change the gradient by up to a quarter, or by 0.04 × 10²¹ V/m² where it is small.", "We haven't compared a gradient at Pt1, Pt2, Pt3, Pt4 and Pt5 with measurement, so the known error doesn't cover it."]}, "run_times": {"this_property": ["r²SCAN single point with electric field gradients (16 atoms, 726 k-points): 2.8 min on 4 vCPUs (Intel Xeon).", "r²SCAN single point with electric field gradients on a coarser k-mesh as a check (16 atoms, 324 k-points): 41 s on 4 vCPUs (Intel Xeon).", "r²SCAN single point (16 atoms, 864 k-points): 36 s on 16 vCPUs (Intel Xeon).", "Together these used 24 vCPU-minutes."]}}